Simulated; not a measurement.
{"formula": "MgMnGa4Se8", "space_group": "P-4", "property": "band gap", "method": {"name": "HSE06, without phonons or spin–orbit coupling", "program": "dft", "known_error": "In our tests on eight chalcogenides of divalent manganese, HSE06 missed the measured gap by 0.3 eV on average, and was about 1 eV too narrow in the one oxide."}, "notes": ["Whether the gap is direct is judged in the zone of the magnetic cell, which is twice as large as the crystal's primitive cell and folds its bands.", "Excitations within a partly filled d shell can absorb light far below this gap.", "The remaining notes are on the crystal's structure and ground state.", "r²SCAN+rVV10 can choose the wrong magnetic order, or give one to a crystal that really has none."], "values": {"band_gap_eV": 2.84, "gap_type": "direct", "least_direct_gap_eV": 2.84}, "structure": {"cell": {"a": 5.685, "c": 10.767}, "sites": [["Mg", "1a", 0, 0, 0], ["Mn", "1d", 0.5, 0.5, 0.5], ["Ga", "1b", 0, 0, 0.5], ["Ga", "1c", 0.5, 0.5, 0], ["Ga", "2g", 0, 0.5, 0.2508], ["Se", "4h", 0.2327, 0.2484, 0.634], ["Se", "4h", 0.2537, 0.73, 0.8636]], "relaxed_in": "r²SCAN+rVV10", "starting_structure": "a calculated one, made by putting other elements into a structure from the Materials Project or the Crystallography Open Database and relaxing it with the learned potential PET-OMat"}, "ground_state": {"method": "r²SCAN+rVV10", "program": "dft", "energy_above_hull_meV_per_atom": 0, "band_gap_eV": 2.21, "magnetic_order": "antiferromagnetic"}, "run_times": {"this_property": ["HSE06 single point with band energies (28 atoms, 12 k-points, bands at 5 k-points, spin-polarised): 2.9 min on 32 vCPUs (AMD EPYC)."]}}